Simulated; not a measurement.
{"material": "amorphous Al₇₃Zr₂₇ oxide", "family": "optical oxide films and glasses", "design": {"base": "Al", "second": "Zr", "second_percent": 27, "third": null, "third_percent": 0, "fourth": null, "fourth_percent": 0}, "nominal_atomic_percent": {"Al": 27.7, "O": 62.05, "Zr": 10.25}, "method": "One cell of this glass, which learned potentials quenched from the melt and DFT then relaxed. One cell's values scatter about the glass's. Springs kept the hot anions from pairing. So fast a quench leaves more disorder than a real glass has, and the composition may really crystallise or unmix. VASP then calculated the cells in r²SCAN+rVV10 at one k-point, without spin. A learned potential proposes how the ions follow a strain or a field, and directions in which it slides are pinned. That can leave one cell's modulus a fifth too high. The moduli are Voigt's averages, an upper bound. Neighbours are counted within 1.32 times the cation's usual distance to its three nearest anions, and their means are over the cations. The mean bond length averages each kind of bond's median. The formation energy is from the elements' crystals and molecules, with no correction. The electrons' responses are plain r²SCAN's. The spectrum is of independent electrons on a finer mesh, with the empty bands raised by HSE06's shift. Tauc's line is fitted where α is 30,000 to 200,000 per cm, and no gap is given where it ends well below the cells' lowest transitions. The index is at 633 nm, from ε∞ in a finite field, with that spectrum's dispersion.", "check_against_measurements": {"summary": "Against measurements on dense films and bulk glasses of oxides and oxynitrides, this method's mean error, and its root-mean-square error in a change, were: density 1% low and 5% (45 cases); Young's modulus 18% low and 21% (29 cases); index 1% high and 3% (34 cases); dielectric constant κ 3% low and 37% (76 cases); Tauc gap 13% low and 23% (31 cases, and 1 with no value). Over amorphous materials of all sorts, they were 1% high and 2% for 50 bond lengths, and 1% high and 13% for 53 coordination numbers. No formation energy or thermal conductivity was compared.", "properties": {"density": {"bar": "met", "least_change_taken_as_resolved": "12%"}, "Young's modulus": {"bar": "missed, with an error in a change of 21% (23% among films), against a bar of 11% and 64% for predicting no change", "least_change_taken_as_resolved": "26%"}, "refractive index": {"bar": "missed, with an error in a change of 4.1% among films, against a bar of 3.5% and 19% for predicting no change", "least_change_taken_as_resolved": "7%"}, "dielectric constant κ": {"bar": "missed, with an error in a change of 37% (45% among films), against a bar of 15% and 90% for predicting no change", "least_change_taken_as_resolved": "57%"}, "Tauc gap": {"bar": "missed, with an error in a change of 23%, against a bar of 9% and 39% for predicting no change", "least_change_taken_as_resolved": "26%"}, "mean bond length": {"bar": "missed, with an error in a change of 2.7% among films, against a bar of 2% and 22% for predicting no change", "least_change_taken_as_resolved": "4%"}, "mean coordination number": {"bar": "missed, with an error in a change of 13% (15% among films), against a bar of 10% and 69% for predicting no change", "least_change_taken_as_resolved": "17%"}}}, "atoms_in_the_cell": {"Al": 28, "O": 64, "Zr": 11}, "density_g_per_cm3": 4.043, "youngs_modulus_gpa": 160.206, "mean_coordination": 5.179, "mean_bond_length_angstrom": 1.927, "formation_energy_ev_per_atom": -3.358, "static_dielectric_constant": 12.593, "refractive_index": 1.864, "tauc_gap_ev": 5.574, "bulk_modulus_gpa": 133.674, "shear_modulus_gpa": 61.606, "electronic_dielectric_constant": 3.396, "hse06_gap_between_levels_at_gamma_ev": 5.555, "failures": [], "structure_from_the_learned_potential": {"cubic_cell_side_angstrom": 10.454, "positions_angstrom": {"Al": [[8.302, 7.179, 10.4], [0.768, 2.249, 8.248], [4.619, 3.337, 6.666], [7.551, 3.893, 7.2], [5.257, 10.068, 0.302], [9.519, 5.297, 4.269], [1.074, 7.611, 9.837], [5.089, 8.508, 6.792], [8.048, 6.847, 6.863], [6.082, 6.292, 8.508], [5.464, 6.966, 0.8], [5.622, 0.752, 7.989], [5.887, 1.211, 5.1], [7.786, 9.233, 1.9], [7.533, 3.413, 4.455], [2.157, 4.836, 5.174], [7.879, 9.77, 6.502], [1.56, 3.86, 0.539], [10.35, 8.896, 7.356], [7.613, 6.794, 3.421], [9.973, 5.537, 1.277], [4.936, 8.65, 4.031], [3.678, 2.264, 1.439], [2.24, 7.637, 5.316], [2.722, 10.339, 3.119], [3.322, 6.114, 7.909], [6.765, 1.632, 1.889], [3.446, 2.632, 4.14]], "O": [[2.793, 6.165, 4.074], [1.197, 10.309, 2.235], [6.259, 3.229, 5.938], [2.245, 0.021, 4.775], [1.801, 3.245, 4.336], [6.869, 8.314, 6.556], [1.893, 6.331, 8.938], [3.717, 1.299, 2.989], [4.233, 6.318, 1.889], [6.806, 0.721, 6.639], [10.101, 6.948, 0.098], [2.271, 6.157, 6.478], [7.104, 7.295, 1.488], [4.678, 7.217, 7.913], [4.765, 2.249, 8.131], [10.341, 1.183, 4.05], [0.354, 5.065, 5.384], [10.349, 0.73, 0.232], [8.361, 6.327, 5.116], [8.366, 8.459, 3.381], [9.074, 4.654, 7.999], [1.558, 8.779, 6.586], [5.025, 8.409, 0.024], [6.766, 1.987, 3.671], [4.177, 1.794, 5.608], [9.438, 9.45, 5.706], [1.139, 8.006, 3.868], [0.762, 9.116, 8.994], [8.613, 3.148, 5.976], [5.762, 10.018, 4.599], [9.83, 7.163, 7.303], [9.465, 1.94, 8.661], [1.406, 5.523, 1.401], [8.409, 5.321, 0.295], [1.286, 3.535, 7.005], [3.953, 8.192, 5.478], [4.236, 4.616, 7.947], [5.489, 2.447, 0.95], [6.806, 4.838, 3.588], [0.687, 1.175, 6.687], [9.326, 6.138, 2.771], [8.443, 9.008, 0.258], [4.429, 10.006, 7.474], [2.071, 8.345, 0.613], [3.724, 0.516, 0.498], [8.824, 9.734, 8.007], [7.04, 3.385, 8.865], [1.761, 2.226, 1.342], [6.798, 5.53, 7.084], [6.396, 0.3, 9.478], [4.048, 3.668, 2.786], [9.241, 3.585, 3.72], [0.686, 3.831, 9.376], [8.926, 0.123, 2.392], [5.569, 5.621, 10.057], [3.635, 8.846, 2.864], [10.192, 3.709, 1.179], [5.872, 7.195, 3.829], [3.313, 3.631, 0.139], [7.551, 7.172, 8.811], [3.897, 4.274, 5.299], [6.377, 10.339, 1.684], [8.176, 2.039, 0.824], [2.037, 1.117, 8.777]], "Zr": [[5.099, 3.602, 9.71], [0.069, 2.675, 5.361], [8.895, 3.581, 9.878], [4.831, 5.303, 3.621], [2.38, 7.153, 2.249], [10.203, 1.75, 2.042], [2.472, 0.167, 6.669], [10.117, 9.552, 3.796], [1.753, 10.441, 0.027], [0.443, 5.321, 7.667], [8.584, 0.309, 9.694]]}}, "structure_relaxed_by_dft": {"cubic_cell_side_angstrom": 10.456, "positions_angstrom": {"Al": [[8.304, 7.188, 10.402], [0.772, 2.256, 8.247], [4.616, 3.336, 6.669], [7.551, 3.894, 7.198], [5.255, 10.072, 0.302], [9.52, 5.298, 4.272], [1.077, 7.62, 9.837], [5.092, 8.508, 6.79], [8.049, 6.844, 6.866], [6.085, 6.3, 8.511], [5.462, 6.967, 0.805], [5.621, 0.75, 7.996], [5.891, 1.218, 5.106], [7.784, 9.23, 1.9], [7.536, 3.415, 4.45], [2.151, 4.837, 5.173], [7.882, 9.774, 6.502], [1.563, 3.861, 0.541], [10.35, 8.899, 7.349], [7.615, 6.793, 3.425], [9.982, 5.545, 1.277], [4.944, 8.651, 4.03], [3.679, 2.265, 1.44], [2.242, 7.635, 5.322], [2.718, 10.335, 3.131], [3.324, 6.116, 7.913], [6.771, 1.626, 1.891], [3.441, 2.631, 4.14]], "O": [[2.786, 6.161, 4.073], [1.201, 10.3, 2.236], [6.259, 3.224, 5.937], [2.25, 0.026, 4.786], [1.795, 3.247, 4.329], [6.872, 8.315, 6.558], [1.893, 6.343, 8.936], [3.705, 1.299, 2.987], [4.236, 6.316, 1.894], [6.806, 0.722, 6.648], [10.107, 6.966, 0.11], [2.273, 6.155, 6.482], [7.104, 7.297, 1.486], [4.679, 7.216, 7.91], [4.761, 2.248, 8.129], [10.336, 1.181, 4.044], [0.352, 5.067, 5.39], [10.348, 0.715, 0.237], [8.36, 6.319, 5.122], [8.366, 8.458, 3.38], [9.074, 4.658, 7.995], [1.561, 8.776, 6.589], [5.022, 8.41, 0.027], [6.773, 1.98, 3.673], [4.177, 1.796, 5.608], [9.439, 9.451, 5.706], [1.153, 8.016, 3.873], [0.76, 9.121, 8.988], [8.616, 3.159, 5.971], [5.753, 10.021, 4.617], [9.829, 7.164, 7.303], [9.475, 1.945, 8.671], [1.415, 5.527, 1.39], [8.417, 5.333, 0.289], [1.293, 3.533, 6.999], [3.96, 8.182, 5.474], [4.235, 4.616, 7.946], [5.494, 2.442, 0.952], [6.808, 4.839, 3.58], [0.677, 1.172, 6.691], [9.327, 6.134, 2.775], [8.441, 9.008, 0.256], [4.431, 10.003, 7.478], [2.074, 8.353, 0.61], [3.726, 0.522, 0.495], [8.824, 9.734, 8.009], [7.042, 3.381, 8.865], [1.761, 2.225, 1.343], [6.792, 5.528, 7.089], [6.394, 0.304, 9.487], [4.049, 3.666, 2.785], [9.246, 3.588, 3.715], [0.694, 3.837, 9.372], [8.927, 0.119, 2.38], [5.567, 5.624, 10.057], [3.64, 8.848, 2.866], [10.2, 3.72, 1.172], [5.875, 7.192, 3.828], [3.314, 3.633, 0.144], [7.562, 7.168, 8.809], [3.886, 4.267, 5.303], [6.372, 10.336, 1.686], [8.181, 2.043, 0.829], [2.034, 1.116, 8.779]], "Zr": [[5.1, 3.598, 9.709], [0.068, 2.665, 5.356], [8.893, 3.591, 9.88], [4.832, 5.3, 3.625], [2.382, 7.164, 2.25], [10.201, 1.75, 2.036], [2.471, 0.168, 6.685], [10.117, 9.554, 3.791], [1.754, 10.442, 0.031], [0.444, 5.328, 7.665], [8.589, 0.311, 9.696]]}}, "run_times": ["melt and quench on the learned potential PET-MAD-S 1.6, 6 runs (100 to 103 atoms): 7,394 to 10,707 s each on 4 vCPUs (AMD EPYC).", "r²SCAN+rVV10 relaxation in VASP, 6 runs (100 to 103 atoms): 240 to 901 s each on 16 vCPUs (AMD EPYC, Intel Xeon).", "r²SCAN response to a field in VASP, 4 runs (100 to 103 atoms): 666 to 1,485 s each on 16 vCPUs (AMD EPYC, Intel Xeon).", "r²SCAN+rVV10 force constants in VASP, 4 runs (100 to 103 atoms): 462 to 591 s each on 16 vCPUs (AMD EPYC, Intel Xeon).", "r²SCAN+rVV10 elastic constants in VASP, 6 runs (100 to 103 atoms): 531 to 1,202 s each on 16 vCPUs (AMD EPYC, Intel Xeon).", "HSE06 levels in VASP, 4 runs (100 to 103 atoms): 112 to 240 s each on 16 vCPUs (Intel Xeon).", "r²SCAN optical spectrum in VASP, 4 runs (100 to 103 atoms): 369 to 431 s each on 16 vCPUs (AMD EPYC, Intel Xeon)."]}